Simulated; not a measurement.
{"formula": "Ag2CdGeTe3Se", "space_group": "Cm", "property": "point defect", "of": {"defect": "Sr on Ag's site"}, "method": {"name": "r²SCAN+rVV10 supercell at one k-point, searched from several starting structures in PBEsol, corrected for its size, and set against HSE06's band edges", "program": "VASP 6.6.1, with our DFT code for the band edges and the permittivity, and pydefect 0.10.1 for the correction", "known_error": "Twenty donors' levels were 0.15 eV from measured ones on average, but the seven deeper than 0.1 eV were 0.4 off and the worst 1.4; formation energies were 0.5 eV off for Schottky and Frenkel pairs, nearly all in halides, and a like calculation of neutral oxygen vacancies was 0.8 eV off."}, "notes": ["Charges from +1 to −1 were calculated, in a supercell of 48 atoms whose images lie 11.6 Å apart. There, at one mean-value k-point, away from Γ, VASP relaxed twelve defect structures with PBEsol, and then, with r²SCAN+rVV10, the best at each charge that the defect held. A relaxation stops, often at its first step in the second functional, once it is predicted to gain under 4 meV more in the first or 8 meV in the second, and that gain is counted. One that runs out of steps may have up to 50 meV left. The size correction (after Kumagai and Oba) uses a static permittivity of 11.3 to 12.0 by axis, from our DFT code's perturbation theory with r²SCAN. That functional gives this crystal a direct gap of only 0.30 eV, so the permittivity is a rough one, from a coarse k-mesh that avoids the points of high symmetry.", "Only the nearest neighbours are listed, so longer bonds may be left out.", "The remaining notes are on the crystal's structure and ground state.", "The ground state's two gaps alone don't show whether spin–orbit coupling has inverted the bands.", "r²SCAN+rVV10 puts Cu's and Ag's filled d levels too high, so such a compound's gap is typically 0.6 to 1.1 eV too narrow, and can close.", "With spin–orbit coupling a gap in r²SCAN+rVV10 is usually too narrow, unless the bands are inverted, so it needn't be nearer the real one than the gap without."], "caution": "Some of these results are doubtful; see the notes after them.", "values": {"stable_charges": null, "transition_levels": null, "formation_energy_with_fermi_level_at_valence_band_top_eV": null, "formation_energy_with_fermi_level_in_mid_gap_eV": null}, "structure": {"cell": {"a": 8.714, "b": 8.848, "c": 7.561, "beta": 124.39}, "sites": [["Ag", "4b", 0, 0.2339, 0], ["Cd", "2a", 0.5094, 0, 0.4776], ["Ge", "2a", 0.0196, 0, 0.4802], ["Te", "2a", 0.6554, 0, 0.2217], ["Te", "4b", 0.1229, 0.234, 0.7317], ["Se", "2a", 0.1312, 0, 0.2537]], "relaxed_in": "r²SCAN+rVV10", "starting_structure": "a calculated one from the Open Quantum Materials Database"}, "ground_state": {"method": "r²SCAN+rVV10", "program": "our DFT code", "energy_above_hull_meV_per_atom": 27, "magnetic_order": "none"}, "notes_on_the_results": {"notes": ["The band edges are HSE06's, by our DFT code, 0.6 eV apart. Aligned by the mean electrostatic potential, HSE06's valence-band top lies 0.27 eV below r²SCAN+rVV10's, and its conduction-band bottom 0.14 eV above r²SCAN+rVV10's, whose gap is 0.23 eV with the supercell's settings. These values leave out spin–orbit coupling, which narrows the ground state's gap by 0.11 eV. Unless it is said below, a deep level stays put while those edges move, so its depth changes by that edge's shift.", "The defect's levels aren't settled, since at a charge of −1 the whole cell rearranged. Started from the same rearrangement, the perfect supercell gains nothing that matters in PBEsol, so the rearrangement is the defect's own, and reaches too far for this cell.", "The study goes on without counting those runs of the defect, so none of the numbers below is settled. That leaves no calculated state at a charge of −1, though one there may be stable. It may lie far lower, so any formation energy below may be far too high, and any charge beyond those that were calculated is a guess. As the Fermi level rises through the gap, the defect's charge goes from +1 to 0. (+1/0) is shallow: no deeper state of its electron was found, and a hydrogen-like model with a calculated band mass of 0.11 free-electron masses binds it by roughly 0.011 eV.", "At a charge of +1, it has 1 Se at 2.91 Å and 3 Te at 3.13 to 3.33 Å, where Ag had 1 Se at 2.61 Å and 3 Te at 2.73 to 2.78 Å, and lies 0.8 Å off the site.", "Formation energy, not settled: 1.68 eV with the Fermi level in mid-gap (1.36 eV at the valence-band top and 1.99 eV at the conduction-band bottom), under the conditions of growth that favour the defect most, with chemical potentials, counted from the elements at 0 K, of −4.53 eV for Sr and −0.12 eV for Ag, in equilibrium with elemental Te, solid CdSe from the Materials Project, solid GeTe from Alexandria, solid Ag₈GeTe₆ (structure by analogy), solid CdTe from the Materials Project and solid SrCdGeSe₄ (structure by analogy). These energies put the crystal 27 meV per atom above its competing phases of other formulas, which is within the functional's error, so it is taken as level with them, which narrows the chemical potentials' range or fixes them.", "At a charge of −1 the extra electrons spread widely from each of the search's usual starting structures that settled in PBEsol, whose conduction band lies too low. So four distorted starting structures were relaxed again at a k-point where that band lies 0.16 eV higher. The lowest structure that kept those electrons localised was relaxed in r²SCAN+rVV10 at the usual k-point, but gave no such state there. A DX centre isn't ruled out.", "These further numbers aren't settled. A state at a charge of −1 isn't counted, since the whole cell rearranged. If it is counted, then by r²SCAN+rVV10's own states, at +1, 0 and −1, the uncounted state at a charge of −1 misses being stable by 0.50 eV."]}, "run_times": {"this_property": ["Our DFT code, r²SCAN single point, 2 runs (8 atoms): 9 s (36 k-points) and 26 s (180 k-points) on 4 vCPUs (AMD EPYC).", "Our DFT code, r²SCAN single point with band energies (8 atoms, 100 k-points, bands at 147 k-points): 17 s on 16 vCPUs (AMD EPYC).", "Our DFT code, r²SCAN single point with band energies, 3 runs (8 atoms): from 18 s (75 k-points, bands at 4 k-points) to 22 s (100 k-points, bands at 30 k-points) on 4 vCPUs (AMD EPYC), summing to 59 s.", "Our DFT code, HSE06 single point with band energies, 2 runs (8 atoms, 75 k-points): 2.5 min (bands at 3 k-points) and 5.2 min (bands at 5 k-points) on 16 vCPUs (AMD EPYC).", "Our DFT code, HSE06 single point (8 atoms, 75 k-points): 2.1 min on 16 vCPUs (AMD EPYC).", "Our DFT code, r²SCAN DFPT permittivity and Born charges with their ground state (8 atoms, 32 k-points): 3.3 min on 16 vCPUs (AMD EPYC).", "Our DFT code, r²SCAN DFPT Γ-point phonons with their ground state (8 atoms, 32 k-points): 12 min on 16 vCPUs (AMD EPYC).", "pydefect, finite-size charge corrections, 17 runs: 2 to 3 s each on 4 vCPUs, summing to 44 s.", "Its runs, timed or not, include those on the perfect crystal, and any on an element, but not those behind its hull of competing phases."]}}